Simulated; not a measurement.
{"formula": "ScTi2Co9", "space_group": "R-3m", "property": "magnetocrystalline anisotropy and orbital moments", "method": {"name": "r²SCAN with spin–orbit coupling, in the projected form, by second variation, summed by tetrahedra, without the spins' canting", "program": "dft", "known_error": "On 20 ferromagnetic metals in our tests, given their measured structures and orders, it had the measured easy direction for 16 and the anisotropy constant within a factor of two for 10, but another order can reverse its sign. r²SCAN has no unique form for spins that can tilt. On 60 random magnets with small cells, in the DFT code but with smearing, older PAW data and coarser k-meshes, the spin–orbit part in its multicollinear form, which we trust less, differed from the projected form's by a median of 21%, and had the other sign for 6."}, "notes": ["The anisotropy field is 2K/M, the magnetic hardness is √(K/μ₀M²), and the bound on the energy product is for a coercivity as large as that field.", "The anisotropy is for 0 K, and includes the dipolar energy. We haven't tested the orbital moments against measurements.", "An element's sites are numbered as they come in the structure.", "The remaining notes are on the crystal's structure and ground state.", "r²SCAN puts the magnetic metals Cr, Fe and Co too low in energy beside many of their compounds, so one that has been made can seem unstable, most of all where that element is among its competing phases.", "r²SCAN can give a metal moments that are too large, or that the real one lacks, and can choose the wrong order."], "caution": "The crystal's structure or ground state is in some doubt; see the notes after the results.", "values": {"anisotropy_constant_MJ_per_m3": 0.88, "anisotropy_energy_meV_per_magnetic_atom": 0.092, "easy_axis": "[0.13 0.07 1]", "hard_axis": "[1 0.50 0]", "direction_is_clear_of_the_k_point_error": true, "anisotropy_field_T": 2.5, "magnetic_hardness_parameter": 1.21, "bound_on_the_energy_product_kJ_per_m3": 151, "spin_magnetisation_T": 0.87, "orbital_moments_μB": {"spins along [0.13 0.07 1]": {"Sc": -0.032, "Ti": -0.032, "Co1": 0.087, "Co2": 0.105, "Co3": 0.075}, "spins along b": {"Sc": -0.02, "Ti": -0.036, "Co1": 0.077, "Co2": 0.074, "Co3": 0.079}}}, "structure": {"cell": {"a": 4.755, "c": 23.146}, "sites": [["Sc", "3a", 0, 0, 0], ["Ti", "6c", 0, 0, 0.1418], ["Co", "3b", 0, 0, 0.5], ["Co", "6c", 0, 0, 0.3352], ["Co", "18h", 0.1633, 0.8367, 0.2478]], "relaxed_in": "r²SCAN", "starting_structure": "a calculated one from the Alexandria database"}, "ground_state": {"method": "r²SCAN", "program": "dft", "energy_above_hull_meV_per_atom": 40, "magnetic_order": "ferrimagnetic"}, "notes_on_the_results": {"notes": ["Spin–orbit coupling is added to the collinear state by second variation. In r²SCAN the spin moments within atomic spheres are Sc −0.34, Ti −0.86, Co1 1.69, Co2 1.78, Co3 1.67 μB. The magnetic atoms are taken to be those of Co1, Co2 and Co3.", "The easiest direction is [0.13 0.07 1]. Spins along b cost 0.092 meV per magnetic atom more, and along [1 0.50 0], the hardest, 0.120. The barrier between the first two is K = 0.88 MJ/m³, to within about 0.03 from the k-points and how they are summed. The order has less symmetry than the crystal, and these directions are for one of its domains.", "In meV per magnetic atom, the energy along b less that along [0.13 0.07 1] is made of +0.090 from spin–orbit coupling in second variation with smearing, −0.006 from removing the smearing and +0.008 from the dipolar fields between the atoms (without a sample's shape). Half the change in each element's spin–orbit energy is Sc +0.003, Ti −0.008, Co +0.094. That splits what two elements cause together equally between them, and would add up to the first part if second order were exact.", "Orbital moments are means over a site's atoms, projected on orthogonalised (Löwdin) atomic orbitals, in second variation, and positive where parallel to the atom's spin.", "The dipolar part is summed over the spin density of the run without spin–orbit coupling. It leaves out each atom's field on itself, taking an atom to be all the points that lie nearest to it.", "In its projected form, r²SCAN sees the spin density only along the direction that is being tested, so a tilt of the spins away from that direction has no exchange field. Symmetry lets the spins cant when they lie along some of these directions. The projected form leaves out the energy of that canting, which can exceed the whole anisotropy, and reverse its sign.", "By the DFT code's own check, the state without spin–orbit coupling may be unstable. No lower one was sought, and it could have another anisotropy.", "The finest k-mesh has 2,048 points. The directions' energies are summed on it by tetrahedra, which have no smearing but converge more slowly with the k-mesh. The density, the spin and orbital moments and the elements' shares have a Gaussian smearing of 0.1 eV. The PAW data and the cutoff, of 561 eV, are the defaults of the DFT code.", "The remaining notes are on the crystal's structure and ground state.", "In its magnetic order, a distortion strains the crystal by up to 0.9% and shifts atoms by up to 0.01 Å, which is averaged out in the structure that is given."]}, "run_times": {"this_property": ["r²SCAN single point (12 atoms, 256 k-points, spin-polarised): 43 s on 8 vCPUs (Intel Xeon).", "NumPy and SciPy, dipolar sum over the spin density: 5 s on 8 vCPUs (Intel Xeon).", "r²SCAN single point with force-theorem magnetic anisotropy, continued from the converged state (12 atoms, 256 k-points, 2,048-point k-mesh for the non-self-consistent bands, spin-polarised): 7.3 min on 8 vCPUs (Intel Xeon).", "Together these used 65 vCPU-minutes."]}}